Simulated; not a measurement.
{"formula": "Y3Se2", "space_group": "P-3m1", "property": "optical response and colour of a metal", "method": {"name": "r²SCAN+rVV10", "program": "dft", "known_error": "In our tests on 21 metals, its reflectance near 633 nm missed the measured one by 4 percentage points in the median, but by 19 to 28 in copper, TiN and AuAl₂, and in an earlier test by 38 in VN."}, "notes": ["The spectrum is that of independent particles, without local fields or spin–orbit coupling. The free electrons' damping isn't calculated, but taken as 0.1 eV. The transitions between bands are smeared by 0.1 eV, and their lifetimes, which would smooth peaks and dips, are left out.", "A reflectance is a flat surface's at normal incidence, and the colour is that of its mirror reflection in daylight. They and ε are means over polarisations. The film is free-standing and has that mean ε, and the sunlight is AM1.5G. The sphere is far smaller than the wavelength, and a value for a range is a mean over photon energy. The dip is the lowest clear local minimum from 390 to 750 nm, and its place is only rough.", "These are the figures of the magnetic order that is given, and can change much with that order. The plasma energy and colour can be far off if the moments are false.", "The lowest plasmon is taken as the first energy at which ε₁ rises through zero with an ε₂ under 2, or under 5 if that zero is sharp. The strongest peak of energy loss can lie far higher. Over 8 eV ε₁ often grazes zero, so the plasmon can be many eV wide, and another zero could have counted. Its energy hasn't been tested against measurement."], "caution": "The crystal's structure or ground state is in some doubt; see the notes after the results.", "values": {"unscreened_plasma_energy_of_free_electrons_eV": 2.79, "least_unscreened_plasma_energy_over_polarisations_eV": 2.43, "polarisation_of_plasmon_and_onset": "across c", "lowest_plasmon_eV": 15.54, "interband_onset_eV": null, "reflectance_percent": {"450 nm": 28, "550 nm": 56, "633 nm": 59, "650 nm": 58}, "permittivity_at_633_nm": {"ε1": -6.1, "ε2": 12}, "dip_in_reflectance": {"wavelength_nm": 410, "reflectance_percent": 16}, "interband_ε2": {"0.5 eV": 50, "0.75 eV": 38, "1 eV": 25, "1.25 eV": 19, "1.5 eV": 17, "2 eV": 11, "3 eV": 2.9, "5 eV": 5.7}, "plasmonic_quality_−ε1/ε2_at_633_nm": 0.52, "colour_CIELAB": {"L*": 79, "a*": -5, "b*": 31, "C*": 31}, "sunlight_absorbed_by_an_opaque_piece_percent": 47, "daylight_through_a_10_nm_film_percent": 50, "width_of_hyperbolic_range_eV": 0.0, "absorption_of_a_small_sphere_in_water_um2_per_um3": {"400 to 700 nm": 36, "700 to 1350 nm": 7.6}, "mean_interband_ε2_from_800_to_2500_nm": 28}, "structure": {"cell": {"a": 3.906, "c": 9.922}, "sites": [["Y", "1a", 0, 0, 0], ["Y", "2d", "1/3", "2/3", 0.3579], ["Se", "2d", "1/3", "2/3", 0.8252]], "relaxed_in": "r²SCAN+rVV10", "starting_structure": "a calculated one from the Alexandria database"}, "ground_state": {"method": "r²SCAN+rVV10", "program": "dft", "energy_above_hull_meV_per_atom": 39, "magnetic_order": "ferromagnetic", "kind_of_order_is_decided_in_this_method": false}, "notes_on_the_results": {"notes": ["The free electrons' plasma energy is 2.79 eV (2.9 across c and 2.4 along c). The plasmon is given for light polarised across c, where the crystal conducts best. That polarisation's ε₁ first rises through zero at 1.39 eV, but with an ε₂ of 16 that is too damped to count as a plasmon. The lowest zero that is sharp, or has little loss, is the plasmon at 15.54 eV.", "Up to 8 eV, the mean ε₂ of the transitions between bands has a local peak of 6.5 at 6.0 eV. For light polarised across c, the ε₂ of the transitions between bands is already over 1 at 0.3 eV, the lowest energy that is looked at, so no onset is given. A clear window, in which it stays under 1 just above the plasmon, is looked for only where the plasmon lies under 5 eV.", "At 633 nm, depending on the polarisation, it reflects 56% across c and 66% along c, a contrast of 10 points.", "Between 0.5 and 5 eV, a small sphere of it in water absorbs with its most prominent peak at 2.49 eV, where its cross-section for each volume is 61 μm² per μm³ and ε is −2.4 + 3.7i. The sphere's plasmon needs ε₁ near −3.5 and a small ε₂.", "From 6.93 eV to 7.54 eV, ε₁ is negative for one polarisation and positive for another, and that is the widest of several such stretches. But to count as hyperbolic it has to be larger in size than ε₂ in both, and no such range is 0.05 eV wide. Within that stretch it comes nearest at 7.32 eV, where ε is 0.69 + 5.8i across c and −0.52 + 5.8i along c.", "The remaining notes are on the crystal's structure and ground state.", "The crystal lies 39 meV per atom above another structure of this formula, one from Alexandria in space group R-3m.", "The magnetic order is undecided, since the lowest states are too close to rank with confidence. DFT often gives a metal weak moments that the real one lacks, so this one's may not be real."]}, "run_times": {"this_property": ["r²SCAN+rVV10 single point with independent-particle optics (5 atoms, 882 k-points, 86 bands, k·p interpolation between the k-points, spin-polarised): 49 s on 16 vCPUs (AMD EPYC)."]}}